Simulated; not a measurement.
{"formula": "La2Ni4Cu5", "space_group": "Fmmm", "property": "relaxed structure and formation energy", "method": {"name": "r²SCAN", "program": "dft", "known_error": "On alloys and other crystals with few anions or none in our tests, it missed measured formation enthalpies by 0.05 eV per atom and volumes by 1.5% on average. Its competing phases and elements may have used any of our builds. Put on one zero, their energies agreed within 0.13 meV per atom in nine of ten, but about one magnetic run in fifty ended in another state."}, "notes": ["A learned potential took the relaxation's first steps, and DFT finished it. No distortion of lower symmetry was looked for, except any that an order of spins or orbitals brings, so the crystal may be unstable against one.", "The hull is built from a list of measured and predicted phases of these elements, in the same method. Most of those were relaxed by a learned potential and then loosely by DFT, which in a few left the potential's cell as it was.", "In our tests the cohesive energies of 22 transition metals missed by 0.4 eV per atom on average, and a compound carries its elements' errors in proportion.", "The states at the Fermi level are averaged over about 0.1 eV.", "A label such as Cu1 counts that element's sites, in the structure's order.", "The formation energy is relative to double hcp La, ferromagnetic fcc Ni and fcc Cu.", "Our list of phases has no other structure of this formula, so none was compared."], "structure": {"cell": {"a": 4.917, "b": 8.799, "c": 15.903}, "sites": [["La", "8i", 0, 0, 0.3633], ["Ni", "16m", 0, 0.169, 0.125], ["Cu", "4a", 0, 0, 0], ["Cu", "8e", 0.25, 0.25, 0], ["Cu", "8f", 0.25, 0.25, 0.25]], "relaxed_in": "r²SCAN", "before_relaxation": {"source": "a calculated one from the Alexandria database", "space_group": "Fmmm", "cell": {"a": 4.985, "b": 8.807, "c": 16.077}, "sites": [["La", "8i", 0, 0, 0.3636], ["Ni", "16m", 0, 0.1652, 0.1258], ["Cu", "4a", 0, 0, 0], ["Cu", "8e", 0.25, 0.25, 0], ["Cu", "8f", 0.25, 0.25, 0.25]]}}, "values": {"formation_energy_eV_per_atom": -0.133, "energy_above_hull_meV_per_atom": 78, "cohesive_energy_eV_per_atom": 4.31, "band_gap_eV": 0.0, "states_at_fermi_level_per_eV_per_atom": 0.42, "unenhanced_sommerfeld_coefficient_mJ_per_K2_per_mol_of_atoms": 0.99, "density_g_per_cm3": 8.02, "volume_Å3_per_atom": 15.64, "magnetic_order": "none", "dimensions_of_bonding": 3, "is_polar": false, "nearest_neighbours_Å": {"Ni–Cu": 2.44, "La–Ni": 2.88}, "neighbours": {"La": "6 Ni (4 at 2.88 and 2 at 2.92 Å) and 10 Cu (4 at 3.10, 2 at 3.28 and 4 at 3.33 Å)", "Ni": "5 Cu (4 at 2.44 and 1 at 2.48 Å), 3 Ni (2 at 2.84 and 1 at 2.97 Å) and 3 La (2 at 2.88 and 1 at 2.92 Å)", "Cu1": "4 Ni at 2.48 Å, 4 Cu at 2.52 Å and 4 La at 3.28 Å [distorted icosahedron]", "Cu2": "4 Ni at 2.44 Å, 4 Cu (2 at 2.46 and 2 at 2.52 Å) and 4 La at 3.33 Å [distorted icosahedron]", "Cu3": "4 Ni at 2.44 Å, 2 Cu at 2.46 Å and 4 La at 3.10 Å"}, "lowest_mixture_of_other_formulas": [{"formula": "LaNi2Cu3", "space_group": "P6/mmm", "share_of_atoms": 0.893, "formation_energy_eV_per_atom": -0.204, "structure_is_from": "the Materials Project"}, {"formula": "La7Ni16", "space_group": "I-42m", "share_of_atoms": 0.095, "formation_energy_eV_per_atom": -0.278, "structure_is_from": "the Materials Project"}, {"formula": "LaCu2", "space_group": "P6/mmm", "share_of_atoms": 0.012, "formation_energy_eV_per_atom": -0.195, "structure_is_from": "the Materials Project"}], "energy_above_that_mixture_meV_per_atom": 78}, "notes_on_the_results": {"notes": ["No lower state came from starting with parallel or opposed spins."]}, "run_times": {"relaxation_and_ground_state": ["The learned potential PET-OMat, first guess at the structure, which DFT may not use (11 atoms): 12 s on 4 vCPUs (Intel Xeon).", "r²SCAN single point, 8 runs (11 atoms): from 13 s (75 k-points, spin-polarised) to 59 s (480 k-points) on 4 vCPUs (Intel Xeon), summing to 4.5 min.", "r²SCAN single point, 3 runs (spin-polarised, light settings): from 17 s (11 atoms, 192 k-points) to 23 s (22 atoms, 96 k-points) on 16 vCPUs (Intel Xeon), summing to 62 s.", "r²SCAN relaxation (11 atoms, 320 k-points, 6 steps): 16 s on 16 vCPUs (Intel Xeon).", "r²SCAN single point with band energies (11 atoms, 320 k-points, bands at 229 k-points): 15 s on 16 vCPUs (Intel Xeon).", "Together these used 44 vCPU-minutes."]}}